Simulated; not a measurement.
{"material": "amorphous WO₃", "defect": "H in place of O", "method": "These results are calculated by density functional theory, in the hybrid HSE06 unless a key names another functional. The film is modelled by 6 periodic cells, with no surface, which were chosen from 7 for a low energy and a wide gap. First the learned potential PET-MAD-S 1.6 quenched them from the melt at about 70 K/ps, with springs to keep hot anions from pairing. r²SCAN then aged each by keeping whichever of over 100 local disturbances lowered it, and r²SCAN+rVV10 relaxed it to zero stress. Plain r²SCAN then relaxed its atoms once more. Each site is a random O atom of a cell. The film only relaxes about the defect, and isn't melted or annealed with it, so an impurity that was there during growth may be bonded otherwise. Our plane-wave PAW DFT code relaxed each charge at fixed volume and spin, first in r²SCAN (500 eV) from distorted starts and from the neighbouring charges' structures, and then in HSE06 (450 eV) from the best of those, at Γ. Spin–orbit coupling and zero-point motion are left out. Charged cells have Kumagai and Oba's correction, and vertical levels that of Gake et al., both in our own code, with the film's dielectric constants from perturbation theory in r²SCAN, at Γ in one to three of its cells.", "known_error": "In our tests, mostly on vacancies, H and main-group guests in oxides and nitrides, a site's thermodynamic level in HSE06 moved by 0.05 eV in VASP at the same structures (root mean square), by 0.2 in a cell four times as large, and by 0.2 with 60% more starts, which moved a mean of six sites by 0.1. Most hardly moved, and a few by 1 eV or more. Those starts moved HSE06's vertical levels by 0.4 eV, and formation energies in both HSE06 and r²SCAN by 0.2, apart from two sites in Si₃N₄. Where we compared them, HSE06's gaps of such cells lay from about 1.5 eV under measured ones (SiO₂ and AlN) to about 1 over (Nb₂O₅), so whether a level near an edge is in a real film's gap isn't settled.", "check_against_measurements": "In HSE06, eleven vertical levels in amorphous oxides were 0.9 eV from measured absorption, photoemission and detrapping energies (root mean square), which misses our bar of 0.6, though an absorption also has the attraction that these leave out. The error in a change was 1.2 eV, against 2.1 for predicting none. HSE06's thermodynamic levels in two silicate glasses failed against redox potentials in melts: under 80% of pairs were in order, and changes were worse than predicting none. A melt compensates each charge and these cells don't, and the errors follow the defect's charge, by about 1 eV for each unit.", "definitions": "A level is the Fermi level at which two relaxed charges are equal in energy, whatever barrier lies between them. A vertical level keeps the atoms of its first charge, and has no attraction between electron and hole. Each method's edges are its own highest filled and lowest empty levels of the same cell with nothing added. They can be tail states, and they and the film's own traps can lie on the miscoordinated atoms that a fast quench leaves. U is the level at which a charge gains an electron less that at which it loses one. It is given only at sites where every carrier is on or beside the defect, so its mean needn't be the difference of the mean levels. A carrier counts as spread if under about half of it lies in a sphere of 15 atoms' volume. So small a cell can't hold a shallow, hydrogen-like state. A state with no unpaired electron is spin-restricted. Each method has its own state of each charge, which is the lowest that it found, except that one with a spread carrier has to be 0.7 eV lower to count, and one with a carrier trapped elsewhere 0.5 eV. Charges that weren't tried can be lower, as the film itself can trap further carriers. A bond is any contact within 0.45 Å of the covalent radii's sum that no third atom bridges at over 80°. Formation energies have the Fermi level at the method's own valence edge, and exchange atoms with H₂ molecules and O₂ molecules. They leave out what the glass itself gained, where undoing the defect shows a gain.", "charges_tried": ["+1", "0", "−1"], "sites": 6, "levels": [{"charges": "+1/0", "above_valence_edge_in_hse06_ev": {"mean": 3.44, "standard_deviation": 0.14, "sites": 6}, "below_conduction_edge_in_hse06_ev": {"mean": 0.33, "standard_deviation": 0.08, "sites": 6}, "above_valence_edge_by_site_in_hse06_ev": [3.57, 3.61, 3.4, 3.42, 3.22, 3.42], "above_valence_edge_in_r2scan_ev": {"mean": 2.55, "standard_deviation": 0.17, "sites": 6}, "notes_on_hse06": ["At all 6 sites the spin changes on the atoms beside the H, and hardly on the H itself."]}, {"charges": "0/−1", "above_valence_edge_in_hse06_ev": {"mean": 3.44, "standard_deviation": 0.23, "sites": 6}, "below_conduction_edge_in_hse06_ev": {"mean": 0.33, "standard_deviation": 0.16, "sites": 6}, "above_valence_edge_by_site_in_hse06_ev": [3.39, 3.52, 3.17, 3.82, 3.24, 3.48], "above_valence_edge_where_all_carriers_are_on_or_beside_the_defect_in_hse06_ev": {"mean": 3.82, "sites": 1}, "above_valence_edge_in_r2scan_ev": {"mean": 2.76, "standard_deviation": 0.23, "sites": 6}, "notes_on_hse06": ["At 5 of the 6 sites a carrier lies mainly on the film's atoms beyond the defect's first neighbours at charge −1, in a trap that the film has anyway or that the defect made.", "At 1 of the 6 sites the spin changes on the atoms beside the H, and hardly on the H itself."]}, {"charges": "+1/−1", "above_valence_edge_in_hse06_ev": {"mean": 3.44, "standard_deviation": 0.15, "sites": 6}, "below_conduction_edge_in_hse06_ev": {"mean": 0.33, "standard_deviation": 0.05, "sites": 6}, "above_valence_edge_by_site_in_hse06_ev": [3.48, 3.57, 3.28, 3.62, 3.23, 3.45], "above_valence_edge_where_all_carriers_are_on_or_beside_the_defect_in_hse06_ev": {"mean": 3.62, "sites": 1}, "above_valence_edge_in_r2scan_ev": {"mean": 2.66, "standard_deviation": 0.19, "sites": 6}, "notes_on_hse06": ["At 5 of the 6 sites a carrier lies mainly on the film's atoms beyond the defect's first neighbours at charge −1, in a trap that the film has anyway or that the defect made."]}], "vertical_levels": [{"from_charge": "0", "to_charge": "+1", "above_valence_edge_in_hse06_ev": {"mean": 2.29, "standard_deviation": 0.22, "sites": 6}, "below_conduction_edge_in_hse06_ev": {"mean": 1.47, "standard_deviation": 0.27, "sites": 6}, "above_valence_edge_by_site_in_hse06_ev": [2.59, 2.14, 2.52, 2.17, 2.04, 2.3]}, {"from_charge": "−1", "to_charge": "0", "above_valence_edge_in_hse06_ev": {"mean": 2.39, "sites": 1}, "below_conduction_edge_in_hse06_ev": {"mean": 1.46, "sites": 1}, "above_valence_edge_by_site_in_hse06_ev": [null, null, null, 2.39, null, null], "notes_on_hse06": ["At 5 of the 6 sites there is no value, as a carrier lay away from the defect, the orbital nearest the gap wasn't the defect's, the changed state wasn't found on it, or a calculation failed. The mean leaves such sites out."]}], "u_by_charge_in_hse06_ev": {"0": {"mean": 0.4, "sites": 1}}, "states_in_hse06": [{"charge": "+1", "sites_where_it_is_the_lowest_of_the_charges_tried_somewhere_in_the_gap": 6, "sites_by_unpaired_electrons": {"0": 6}, "bonds_of_the_added_H": {"W": {"mean_number": 1.7, "mean_length_angstrom": 1.9}}, "formation_energy_in_hse06_ev": {"mean": 0.36, "standard_deviation": 0.31, "sites": 6}, "formation_energy_in_r2scan_ev": {"mean": 1.34, "standard_deviation": 0.27, "sites": 6}}, {"charge": "0", "sites_by_where_its_carriers_lie": {"on or beside the defect": 6}, "sites_where_it_is_the_lowest_of_the_charges_tried_somewhere_in_the_gap": 3, "sites_by_unpaired_electrons": {"1": 6}, "sites_by_element_with_most_spin": {"W": 6}, "spin_on_the_added_H_where_the_state_has_unpaired_electrons": {"mean": 0.06, "standard_deviation": 0.01, "sites": 6}, "bonds_of_the_added_H": {"W": {"mean_number": 1.7, "mean_length_angstrom": 1.86}}, "formation_energy_in_hse06_ev": {"mean": 3.8, "standard_deviation": 0.37, "sites": 6}, "formation_energy_in_r2scan_ev": {"mean": 3.89, "standard_deviation": 0.35, "sites": 6}}, {"charge": "−1", "sites_by_where_its_carriers_lie": {"some trapped elsewhere in the film": 5, "on or beside the defect": 1}, "sites_where_it_is_the_lowest_of_the_charges_tried_somewhere_in_the_gap": 6, "sites_by_unpaired_electrons": {"2": 5, "0": 1}, "sites_by_element_with_most_spin": {"W": 5}, "the_guests_spin_and_bonds_are_of": "the 1 of these sites with no carrier elsewhere", "bonds_of_the_added_H": {"W": {"mean_number": 2.0, "mean_length_angstrom": 1.92}}, "formation_energy_in_hse06_ev": {"mean": 7.24, "standard_deviation": 0.51, "sites": 6}, "formation_energy_in_r2scan_ev": {"mean": 6.66, "standard_deviation": 0.53, "sites": 6}}], "film": {"cells": 6, "atoms_in_a_cell": {"O": 81, "W": 27}, "atoms_of_all_its_cells_by_number_of_bonds_in_r2scan": {"O": {"1": 110, "2": 355, "3": 20, "4": 1}, "W": {"4": 9, "5": 70, "6": 83}}, "density_in_r2scan_rvv10_g_per_cm3": 5.28, "static_dielectric_constant_in_r2scan": 15.91, "electronic_dielectric_constant_in_r2scan": 3.56, "gap_in_hse06_ev": 3.77, "gap_in_r2scan_ev": 2.71, "cells_found_to_trap_one_hole_stably_with_nothing_added_in_hse06": "6 of 6", "level_of_that_hole_above_valence_edge_in_hse06_ev": {"mean": 0.99, "standard_deviation": 0.1, "sites": 6}, "cells_found_to_trap_one_electron_stably_with_nothing_added_in_hse06": "6 of 6", "level_of_that_electron_above_valence_edge_in_hse06_ev": {"mean": 3.38, "standard_deviation": 0.18, "sites": 6}}, "run_times": ["a batch of r²SCAN relaxations in our DFT code, 75 runs (108 atoms): 14 to 955 s each on 16 vCPUs (AMD EPYC, Intel Xeon).", "a batch of HSE06 relaxations in our DFT code, 42 runs (2 to 108 atoms): 13 to 1,953 s each on 16 vCPUs (AMD EPYC, Intel Xeon).", "a batch of HSE06 single points in our DFT code, 6 runs (108 atoms): 49 to 152 s each on 16 vCPUs (AMD EPYC)."]}